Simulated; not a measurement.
{"formula": "Sr2CaMg", "space_group": "Imm2", "property": "Bader charges", "method": {"name": "r²SCAN, with Bader's analysis of the density", "program": "our DFT code", "known_error": "In our tests on over 100 crystals, our DFT code's and VASP's mean charges of an element differed by 0.01 e in the median, and by about 0.3 e at most, in perchlorates, where our DFT code's match a calculation with all the electrons."}, "notes": ["Sites are numbered by element in the order of the structure's list, and are given only where an element's atoms differ by 0.05 e or more.", "A Bader charge is not an oxidation state: in a salt it's usually smaller, and in an alloy it also counts how the atoms share the space.", "Our own script averages the atoms' charges, and gives any maximum of the density on a bond between two like atoms of a non-metal or metalloid to those atoms.", "Electrons between the atoms, as in an electride, count as an atom's unless the density has a maximum there."], "caution": "The crystal's structure or ground state is in some doubt; see the notes after the results.", "values": {"mean_charges_e": {"Sr": 0.97, "Ca": 0.12, "Mg": -2.05}, "charges_of_unlike_sites_e": {"Sr1": 0.88, "Sr2": 1.06}, "mean_basin_volumes_Å3": {"Sr": 31.4, "Ca": 42.9, "Mg": 69.1}}, "structure": {"cell": {"a": 4.241, "b": 6.399, "c": 12.883}, "sites": [["Sr", "2a", 0, 0, 0], ["Sr", "2b", 0, 0.5, 0.2124], ["Ca", "2a", 0, 0, 0.4311], ["Mg", "2b", 0, 0.5, 0.7253]], "relaxed_in": "r²SCAN", "starting_structure": "a calculated one from the Alexandria database"}, "ground_state": {"method": "r²SCAN", "program": "our DFT code", "energy_above_hull_meV_per_atom": 68, "magnetic_order": "none"}, "notes_on_the_results": {"notes": ["The remaining notes are on the crystal's structure and ground state.", "Another structure of this formula, one from Alexandria in space group P4/mmm, lies 25 meV per atom below the crystal."]}, "run_times": {"this_property": ["Our DFT code, r²SCAN single point with Bader charges (4 atoms, 1,280 k-points): 43 s on 4 vCPUs (Intel Xeon)."]}}